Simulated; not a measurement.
{"formula": "PbGe3Br8", "space_group": "R-3m", "property": "spin–orbit splittings at the band edges", "method": {"name": "r²SCAN with spin–orbit coupling", "program": "dft", "known_error": "In our tests on 11 semiconductors with no atom heavier than tellurium, r²SCAN's split-off energies were typically 5% under the measured ones (in Carrier and Wei, arXiv:cond-mat/0403409), while its gaps are usually too narrow, and its spin splittings have had only one test against measurement (Sakano et al., arXiv:1205.3005)."}, "notes": ["The bands, and so the gap, were made self-consistent with spin–orbit coupling, with no atom moved.", "The crystal has an inversion, which with time reversal keeps every level twofold, so no band's spins are split.", "Coordinates of k are in the reciprocal axes of the conventional cell.", "The remaining notes are on the crystal's structure and ground state.", "Without spin–orbit coupling, the gap in r²SCAN+rVV10 of a halide of Tl or Pb is typically about 10% too narrow."], "values": {"r²SCAN_gap_without_the_coupling_eV": 2.47, "r²SCAN_gap_with_the_coupling_eV": 2.39, "valence_top_at": "zone-boundary point k = (0, 0.5, 1)", "conduction_bottom_at": "zone-boundary point k = (0, 0, 1.5)", "valence_spin_splitting_meV": 0, "valence_spin_splitting_coefficient_α_eV_Å": 0, "conduction_spin_splitting_meV": 0, "conduction_spin_splitting_coefficient_α_eV_Å": 0}, "structure": {"cell": {"a": 8.192, "c": 19.1}, "sites": [["Pb", "3a", 0, 0, 0], ["Ge", "9e", 0.5, 0, 0], ["Br", "6c", 0, 0, 0.2503], ["Br", "18h", 0.1564, 0.8436, 0.5808]], "relaxed_in": "r²SCAN+rVV10", "starting_structure": "a calculated one from the Alexandria database"}, "ground_state": {"method": "r²SCAN+rVV10", "program": "dft", "energy_above_hull_meV_per_atom": 33, "magnetic_order": "none"}, "notes_on_the_results": {"notes": ["Without the coupling, neither edge is a threefold level that lies clear of the other bands, so no split-off energy is given.", "The remaining notes are on the crystal's structure and ground state.", "The crystal's relaxation began in space group C2/m with 12 atoms in the primitive cell, and ended within 0.03 Å of the higher symmetry of space group R-3m."]}, "run_times": {"this_property": ["r²SCAN single point, 2 runs (12 atoms): 9 s (3×3×3 k-mesh) and 20 s (120 k-points) on 4 vCPUs (Intel Xeon).", "r²SCAN single point with band energies (12 atoms, 3×3×3 k-mesh, bands at 74 k-points): 16 s on 16 vCPUs (Intel Xeon).", "r²SCAN single point with band energies (12 atoms, 3×3×3 k-mesh, bands at 34 k-points): 30 s on 4 vCPUs (Intel Xeon).", "r²SCAN+SOC single point with band energies (12 atoms, 3×3×3 k-mesh, with a search for the band edges over many further k-points): 13 s on 16 vCPUs (Intel Xeon).", "Together these used 12 vCPU-minutes."]}}